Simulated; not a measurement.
{"formula": "V3S5", "space_group": "P1", "property": "spontaneous polarisation and its reversal", "method": {"name": "r²SCAN, with a search for a non-polar structure from which the Berry phase could be followed, at 0 K", "program": "The DFT code, with our own scripts for that search", "known_error": "The search can miss a real ferroelectric, as in our tests it did NaNO₂, which reverses by turning its groups."}, "notes": ["The remaining notes are on the crystal's structure and ground state.", "r²SCAN can choose the wrong magnetic order, or give one to a crystal that really has none."], "caution": "The crystal's structure or ground state is in some doubt; see the notes after the results.", "values": {"spontaneous_polarisation_μC_per_cm2": null, "switching_barrier_upper_bound_meV_per_atom": null, "polar_well_depth_upper_bound_meV_per_atom": null, "ideal_switching_field_upper_bound_MV_per_cm": null}, "structure": {"cell": {"a": 5.58, "b": 7.111, "c": 7.831, "alpha": 110.8, "beta": 97.17, "gamma": 104.93}, "sites": [["V", "1a", 0, 0, 0], ["V", "1a", 0.0706, 0.2906, 0.8007], ["V", "1a", 0.199, 0.3956, 0.3934], ["V", "1a", 0.4132, 0.8019, 0.7985], ["V", "1a", 0.6073, 0.1938, 0.1935], ["V", "1a", 0.7992, 0.5981, 0.5958], ["S", "1a", 0.0444, 0.652, 0.8917], ["S", "1a", 0.1025, 0.9419, 0.7042], ["S", "1a", 0.241, 0.0559, 0.2922], ["S", "1a", 0.3029, 0.3407, 0.1008], ["S", "1a", 0.4331, 0.4503, 0.6921], ["S", "1a", 0.4956, 0.7369, 0.498], ["S", "1a", 0.6396, 0.852, 0.0928], ["S", "1a", 0.7032, 0.1454, 0.8996], ["S", "1a", 0.8427, 0.2525, 0.4946], ["S", "1a", 0.9007, 0.5402, 0.3026]], "relaxed_in": "r²SCAN", "starting_structure": "a guess, made by putting other elements into another crystal's structure, and relaxing or resizing it with learned potentials"}, "ground_state": {"method": "r²SCAN", "program": "dft", "energy_above_hull_meV_per_atom": 56, "magnetic_order": "antiferromagnetic"}, "notes_on_the_results": {"notes": ["In r²SCAN the crystal's own gap is only 0.15 eV, which is too small for us to rely on a Berry phase.", "No polarisation is given. It would be the change from a non-polar structure that lies halfway between the crystal and a copy with its whole polarisation reversed. No such structure was found in the crystal's own cell that the atoms could reach by moving directly, without colliding. A non-polar structure that leads to no such copy may still lie nearby. Each atom is taken straight to a nearby place of its kind in the reversed copy, so routes on which a group turns far, and most on which layers slide, aren't tried. Nor are those in which spins turn over, or electrons hop between atoms.", "The remaining notes are on the crystal's structure and ground state.", "Another structure of this formula, one from the Materials Project in space group P-1, lies 30 meV per atom below the crystal.", "Calculated moments can open a gap as narrow as this crystal's in one that is really a metal, as r²SCAN's do in TaSe₂, though a real gap may also be wider."]}}